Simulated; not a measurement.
{"property": "XPS core-level shifts at a defect", "host": "wurtzite GaN", "formula": "GaN", "space_group": "P6_3mc", "defect": "Cd on a site of Ga next to a vacancy of N", "symbol": "Cd_Ga–v_N(+2)", "charge": 2, "series": ["Core-level shifts of Cd in wurtzite GaN", "Core-level shifts of the host's atoms around a guest on a site of Ga next to a vacancy of N in wurtzite GaN"], "method": "Every value is calculated by DFT, and not measured, in the plane-wave PAW program VASP 6.6.1. The cell has 156 sites, on a lattice from r²SCAN in our DFT code, with one mean-value k-point, a cutoff of 410 eV, a finer grid for the density than usual and the PAW files Cd, Ga_d_GW and N. The start is the lowest state of this charge in an earlier search of many sites, shapes and spins, in r²SCAN and HSE06. Its relaxation is in the meta-GGA r²SCAN, as a closed shell. That state's bonds, charges and core levels are used to choose at most three atoms, within 5.5 Å of the defect. On that structure, r²SCAN, the screened hybrid HSE06 and the GGA PBEsol give each one's binding energy as the difference of two total energies (ΔSCF), without and with a whole core hole. Its electron leaves the cell, the valence electrons relax, and the atoms and the other core electrons are held. The hole has no spin, and there is no spin–orbit coupling. Such an energy holds a constant of the PAW file, so only its shift is given, from a reference in the same supercell. Our own code aligns each cell with the perfect one by its far atoms' core levels, and takes out the potential of a charged defect's images, as Kumagai and Oba's point charges (Phys. Rev. B 89, 195205) in the crystal's calculated static permittivity. Bader charges are from critic2, with the smooth valence density summed in the whole density's basins, so they can differ from all-electron ones. The warm-ups start from neutral atoms' density, which in a charged cell draws a harmless warning from VASP's mixer (BRMIX).", "definitions": "A positive shift is to a higher binding energy. It's that between two peaks of one sample, with one Fermi level, in the limit of few defects. A defect that moves the Fermi level also moves all the peaks together, which isn't counted. A charged defect's own potential is counted, with no screening by free carriers or by a nearby defect of the other sign. The initial-state part is from the Kohn–Sham core level in the ground state, and the screening part is the rest, which is negative where the electrons screen the hole better than at the reference. The final state is the one that an SCF with a closed shell reached, and there are no satellites, widths or intensities. Few atoms lie beside a dilute defect, so a shift doesn't show that its peak could be seen. A small v is a vacancy.", "lab_check": "This method missed its lab check, whose mark was a mean miss of 25%. On 36 shifts of a host's atom with one or two known bonds changed, r²SCAN's mean miss was 0.63 eV, or 56% of the measured shifts' mean size (59% in HSE06 and 52% in PBEsol). Of the 34 that were measured at 0.3 eV or more, it gave 33 the right sign and 1 almost no shift, but it gave the smaller shift of Si–H in silicon the wrong sign. All are lines of O, C, Si, Ge or As, so no metal's line was checked, and none was measured at a lone defect in a bulk crystal. They are of the same bond at a surface, at an interface or in a film, where its strain, screening and charge differ. Our shift was too large in 13 of the 14 where our defect was charged (mostly O–H), and too small in 15 of the 22 where it was neutral. On 6 shifts between two forms of a guest, mostly in heavily doped or implanted samples, r²SCAN's mean miss was 2.55 eV (89%), with every sign right. Most of that miss is from two shifts in SiO₂ between forms of opposite charge, which it made about 2.5 times too large.", "known_error": "In our tests in r²SCAN, a cell about twice as large moved 35 shifts at 16 charged defects by a mean 0.02 eV (1.5% of their mean size) and at most 0.08, and 12 shifts at 6 neutral ones by a mean 0.04 eV (6%) and at most 0.15, at a deep defect in silicon. A cutoff of 600 eV with harder PAW files for the light elements moved 20 shifts by a mean 0.01 eV (0.7%). Like atoms' core levels in the perfect cells differ by up to 0.04 eV, and mostly by under 0.01, so a shift of under 0.1 eV means little. Searching 61 defects again, with three times the random moves, found a lower state at 7 of their 183 stable charges (4%).", "lines": [{"line": "Cd 3d", "atom": "Cd1", "which": "the defect's own Cd", "neighbours_in_r²SCAN": "3 N at 2.14 Å", "Bader_charge_in_r²SCAN_e": 0.9, "against": "the line of Cd_Ga(-1) in the same crystal", "shift_eV": {"r²SCAN": 2.05, "HSE06": 2.16, "PBEsol": 1.93}, "agreement_between_methods": "The three methods agree on the sign. They span 0.23 eV, or 11% of their mean size.", "parts_in_r²SCAN_eV": {"initial_state": 2.14, "screening": -0.09}, "alignment_and_images_included_in_r²SCAN_eV": 0.93, "reference_sites_in_r²SCAN": [{"neighbours": "4 N at 2.18 Å", "Bader_charge_e": 0.98}]}, {"line": "N 1s", "atom": "N4", "which": "the N whose bonds the defect changes most, or one of several such, which is on or near a site of its own, 2.1 Å from the nearest part of the defect", "neighbours_in_r²SCAN": "3 Ga at 1.89 to 1.93 Å and 1 Cd at 2.14 Å", "Bader_charge_in_r²SCAN_e": -1.55, "against": "the line of N in the perfect crystal", "shift_eV": {"r²SCAN": 0.19, "HSE06": 0.21, "PBEsol": 0.22}, "agreement_between_methods": "The three methods agree on the sign. They span 0.03 eV, or 15% of their mean size.", "parts_in_r²SCAN_eV": {"initial_state": 0.37, "screening": -0.18}, "alignment_and_images_included_in_r²SCAN_eV": 0.57, "reference_sites_in_r²SCAN": [{"neighbours": "4 Ga at 1.95 Å", "Bader_charge_e": -1.61}]}, {"line": "Ga 2p", "atom": "Ga6", "which": "the Ga whose bonds the defect changes most, or one of several such, which is on or near a site of its own, 2.3 Å from the nearest part of the defect", "neighbours_in_r²SCAN": "3 N at 1.87 to 1.88 Å", "Bader_charge_in_r²SCAN_e": 1.47, "against": "the line of Ga in the perfect crystal", "shift_eV": {"r²SCAN": 1.62, "HSE06": 1.77, "PBEsol": 1.54}, "agreement_between_methods": "The three methods agree on the sign. They span 0.23 eV, or 14% of their mean size.", "parts_in_r²SCAN_eV": {"initial_state": 1.79, "screening": -0.17}, "alignment_and_images_included_in_r²SCAN_eV": 0.56, "reference_sites_in_r²SCAN": [{"neighbours": "4 N at 1.95 Å", "Bader_charge_e": 1.61}]}], "structure_in_r²SCAN": {"shape": "One Cd lies on a 4-fold site of Ga, with 3 N at 2.14 Å. A 4-fold site of N is empty, 1.98 Å from the Cd.", "largest_force_eV_per_Å": 0.03, "triplet_above_the_closed_shell_at_this_structure_and_k_point_eV": 1.19, "nearest_and_most_shifted_atoms": {"columns": "atom, x, y and z (Å from the defect's middle), Bader charge (e), and initial-state shift (eV; Cd 3d, Ga 2p and N 1s) from its own site in the perfect crystal, or for one of the defect's own atoms from its reference", "rows": ["Cd1 -0.810 0.467 0.319 +0.90 +2.14", "N2 -2.520 -0.588 -0.407 -1.55 +0.28", "N3 -0.745 2.479 -0.402 -1.55 +0.30", "N4 -0.755 0.435 2.462 -1.55 +0.37", "Ga5 0.793 -2.663 0.452 +1.47 +1.79", "Ga6 2.707 0.645 0.455 +1.47 +1.79", "Ga7 0.792 -0.452 -2.740 +1.50 +1.70", "N8 2.405 -3.212 -0.324 -1.59 +1.13", "Ga9 -2.370 3.235 0.311 +1.62 +0.42", "Ga10 -3.988 0.434 0.312 +1.62 +0.40", "N11 3.994 -0.471 -0.323 -1.59 +1.13", "N12 0.805 -2.321 -2.914 -1.60 +1.07", "N13 2.416 0.469 -2.913 -1.60 +1.08", "N14 0.813 -2.313 2.294 -1.59 +1.11", "N15 -0.806 -3.231 -0.332 -1.58 +1.11", "Ga16 -0.773 2.299 2.946 +1.62 +0.42", "N17 2.415 0.453 2.298 -1.58 +1.12"]}, "references": {"Cd_Ga(-1)": "One Cd lies on a 4-fold site of Ga, with 4 N at 2.18 Å."}, "primitive_cell_Å": ["3.1839 0.0000 0.0000", "-1.5920 2.7574 0.0000", "0.0000 0.0000 5.1846"], "supercell_matrix": [[3, -1, 1], [-2, -3, 2], [1, -2, -2]], "nearest_image_Å": 12.6}, "run_times": ["r²SCAN relaxation in VASP, with core levels and a triplet's single point, 2 runs (155 to 156 atoms): 1,542 to 1,872 s each on 16 vCPUs (AMD EPYC).", "r²SCAN relaxation of the perfect cell in VASP, with core levels (156 atoms): 701 s on 16 vCPUs (AMD EPYC).", "r²SCAN single point in VASP, and its Bader charges in critic2, 3 runs (155 to 156 atoms): 505 to 605 s each on 16 vCPUs (AMD EPYC, Intel Xeon).", "r²SCAN single points without a core hole and with each, in VASP, from a semilocal warm-up, 4 runs (155 to 156 atoms): 727 to 1,494 s each on 16 vCPUs (AMD EPYC).", "HSE06 single point without a core hole, in VASP, from a semilocal warm-up, 3 runs (155 to 156 atoms): 2,176 to 3,015 s each on 16 vCPUs (AMD EPYC).", "HSE06 single point with a core hole, in VASP, from a semilocal warm-up, 6 runs (155 to 156 atoms): 1,786 to 2,352 s each on 16 vCPUs (AMD EPYC, Intel Xeon).", "PBEsol single points without a core hole and with each, in VASP, from a semilocal warm-up, 4 runs (155 to 156 atoms): 472 to 1,378 s each on 16 vCPUs (AMD EPYC, Intel Xeon).", "PBEsol single point without a core hole, in VASP, from a semilocal warm-up (156 atoms): 181 s on 16 vCPUs (Intel Xeon)."]}